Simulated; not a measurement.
{"formula": "Cd2P2O7", "space_group": "P-1", "property": "electronic permittivity and Born charges", "method": {"name": "HSE06 perturbation theory, with the ions held, on the structure from r²SCAN", "program": "dft", "known_error": "In our tests of HSE06 on 19 crystals without moments, the electronic permittivity was typically 2% from the measured one, and at worst 35% too low."}, "notes": ["The indices and the reflectance, at normal incidence, hold well below the gap and above the vibrations, and the polarisability is by Clausius and Mossotti's relation. A single permittivity is a mean over directions, and the single index and the reflectance follow from the mean electronic permittivity. The principal indices are listed lowest first, and the birefringence is their spread.", "Tensors have x along a and y in the plane of a and b, and a Born tensor is that of the atom at its site's listed position, with a row for each direction of the field. An element's sites are numbered in the structure's order.", "The structure's stability wasn't tested in HSE06.", "The remaining notes are on the crystal's structure and ground state.", "The gap in r²SCAN is typically 20 to 30% too narrow, by our tests."], "values": {"electronic_permittivity": 2.96, "refractive_index": 1.72, "principal_refractive_indices": [1.705, 1.724, 1.729], "birefringence": 0.024, "reflectance_below_the_gap": 0.07, "electronic_polarisability_Å3_per_formula_unit": 12.6, "electronic_permittivity_tensor": [[2.98, -0.01, 0], [-0.01, 2.98, -0.02], [0, -0.02, 2.91]], "born_charges_e": [{"site": "Cd1", "mean": 2.54, "tensor": [[2.6, -0.02, 0.05], [0.09, 2.58, 0.11], [0.04, 0.09, 2.43]]}, {"site": "Cd2", "mean": 2.59, "tensor": [[2.66, -0.04, -0.03], [-0.01, 2.68, -0.2], [0, -0.03, 2.42]]}, {"site": "P1", "mean": 3.61, "tensor": [[3.63, -0.14, 0.36], [0.02, 3.58, -0.14], [-0.17, -0.24, 3.63]]}, {"site": "P2", "mean": 3.59, "tensor": [[3.5, 0.26, -0.38], [-0.26, 3.66, 0.21], [0.15, -0.16, 3.61]]}, {"site": "O1", "mean": -1.76, "tensor": [[-1.34, 0.18, 0.19], [0.2, -2.19, -0.31], [0.27, -0.3, -1.74]]}, {"site": "O2", "mean": -1.77, "tensor": [[-2.06, -0.43, 0], [-0.53, -2.11, -0.07], [0.14, -0.02, -1.13]]}, {"site": "O3", "mean": -1.68, "tensor": [[-2.28, -0.49, -0.14], [-0.32, -1.6, -0.17], [-0.31, -0.27, -1.16]]}, {"site": "O4", "mean": -1.76, "tensor": [[-1.13, 0.16, 0.07], [0.24, -2.47, -0.33], [-0.05, -0.09, -1.69]]}, {"site": "O5", "mean": -1.75, "tensor": [[-2.31, 0.35, -0.48], [0.34, -1.44, 0.36], [-0.48, 0.33, -1.51]]}, {"site": "O6", "mean": -1.73, "tensor": [[-2.03, 0.07, 0.45], [0.12, -1.27, -0.27], [0.49, -0.21, -1.89]]}, {"site": "O7", "mean": -1.88, "tensor": [[-1.24, 0.1, -0.09], [0.1, -1.43, 0.81], [-0.08, 0.91, -2.97]]}]}, "structure": {"cell": {"a": 6.623, "b": 6.655, "c": 6.799, "alpha": 84.23, "beta": 64.85, "gamma": 82.2}, "sites": [["Cd", "2i", 0.1182, 0.1616, 0.2511], ["Cd", "2i", 0.2746, 0.3606, 0.6613], ["P", "2i", 0.2369, 0.6598, 0.2451], ["P", "2i", 0.3616, 0.8649, 0.8096], ["O", "2i", 0.0712, 0.8355, 0.3643], ["O", "2i", 0.1008, 0.5059, 0.2157], ["O", "2i", 0.2108, 0.7432, 0.7653], ["O", "2i", 0.2578, 0.0797, 0.8855], ["O", "2i", 0.3925, 0.568, 0.3492], ["O", "2i", 0.4006, 0.1377, 0.3676], ["O", "2i", 0.4035, 0.7476, 0.0137]], "relaxed_in": "r²SCAN", "starting_structure": "a calculated one from the Materials Project"}, "ground_state": {"method": "r²SCAN", "program": "dft", "energy_above_hull_meV_per_atom": 0, "magnetic_order": "none"}, "run_times": {"this_property": ["HSE06 single point (22 atoms, 12 k-points): 13 s on 16 vCPUs (AMD EPYC).", "HSE06 DFPT permittivity and Born charges with their ground state (22 atoms, 12 k-points, further k-points of its own for the field's response): 85 s on 16 vCPUs (AMD EPYC).", "Together these used 26 vCPU-minutes."]}}